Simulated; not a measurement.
{"series": "Exchange of hydroxide, oxide or water for C₆H₅NO₂, to give M(VI) with 1 × picolinate, at a net charge of −2", "what_changes": "the element M", "about": "These values are gathered from the members' own records, and the series may have further members that aren't given here. A pair of members is compared in the methods that have both. The methods disagree on it if two put it in opposite orders, each by more than any stated margin, and it's otherwise too close to tell if one is within that margin. Signs are counted likewise. A percentage is null where the mean size is within the margin. Agreement between methods doesn't show that they're right.", "quantities": [{"quantity": "log₁₀ K of exchange, with 12 outer waters", "methods_and_checks": ["Single points in def2-TZVPD and SMD water, with any CCSD(T) in a local approximation (DLPNO) and near its basis limit, on B3LYP-D4's structures and vibrations of the lowest forms that a learned potential proposed, at 25 °C. Any CCSD(T) has ωB97M-V's outer waters. All methods share their arrangements, which scatter by about 6 kJ/mol a solute, so small differences between members may be chance. We found too few measured constants of this sort to check it. As a rough guide, this is the check of our binding constants. Against 553 binding constants that were measured, or follow from measured constants, ωB97M-V's values with 12 outer waters were 2.5 powers of ten off on average (50% of their mean size), with a mean error of +1.8.", "The local approximation can err more for a metal's oxo ions than for other species. On seven such reactions it was within 0.04 eV of canonical CCSD(T) for four, and off by 1.0, 2.2 and 2.3 powers of ten for the rest, the last being for HMnO₄'s pKa with no outer waters, which it puts at −2.0 against the canonical −4.3 (about 50% off)."], "members": [{"member": "Mo", "note": "[MoO₄]²⁻ + C₆H₅NO₂ ⇌ [MoO₃(C₆H₄NO₂)(OH)]²⁻.", "ωB97M-V": 0.2, "PBE0-D3(BJ)": -3.4, "r²SCAN-D4": -1.3}, {"member": "W", "note": "[WO₄]²⁻ + C₆H₅NO₂ ⇌ [WO₃(C₆H₄NO₂)(OH)]²⁻.", "ωB97M-V": 4.3, "PBE0-D3(BJ)": 0.7, "r²SCAN-D4": 2.7, "CCSD(T)": 4.9}]}, {"quantity": "log₁₀ K of exchange, with no outer waters", "methods_and_checks": ["Single points in def2-TZVPD and SMD water, with any CCSD(T) in a local approximation (DLPNO) and near its basis limit, on B3LYP-D4's structures and vibrations of the lowest forms that a learned potential proposed, at 25 °C. Each species' form was chosen by ωB97M-V, allowing for outer waters, and so needn't be its lowest without them, or in another method. We found too few measured constants of this sort to check it. As a rough guide, this is the check of our binding constants. Against 553 binding constants that were measured, or follow from measured constants, ωB97M-V's values with no outer waters were 9.3 powers of ten off on average (185% of their mean size), with a mean error of +9.3.", "The local approximation can err more for a metal's oxo ions than for other species. On seven such reactions it was within 0.04 eV of canonical CCSD(T) for four, and off by 1.0, 2.2 and 2.3 powers of ten for the rest, the last being for HMnO₄'s pKa with no outer waters, which it puts at −2.0 against the canonical −4.3 (about 50% off)."], "members": [{"member": "Mo", "note": "[MoO₄]²⁻ + C₆H₅NO₂ ⇌ [MoO₃(C₆H₄NO₂)(OH)]²⁻.", "ωB97M-V": -1.8, "PBE0-D3(BJ)": -3.6, "r²SCAN-D4": -1.9, "LC-ωPBE-D3(BJ)": -2.4}, {"member": "W", "note": "[WO₄]²⁻ + C₆H₅NO₂ ⇌ [WO₃(C₆H₄NO₂)(OH)]²⁻.", "ωB97M-V": 1.4, "PBE0-D3(BJ)": -0.4, "r²SCAN-D4": 1.1, "LC-ωPBE-D3(BJ)": 1.1, "CCSD(T)": 2.0}]}, {"quantity": "the product's shortest bond from the centre to that ligand, in Å", "methods_and_checks": ["B3LYP-D4 in C-PCM water, with no outer waters. Each species' form was chosen by ωB97M-V, allowing for outer waters, and so needn't be its lowest without them, or in another method."], "members": [{"member": "Mo", "note": "In [MoO₃(C₆H₄NO₂)(OH)]²⁻.", "B3LYP-D4": 2.278}, {"member": "W", "note": "In [WO₃(C₆H₄NO₂)(OH)]²⁻.", "B3LYP-D4": 2.245}]}]}